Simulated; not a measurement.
{"formula": "YCuTe2", "space_group": "P3m1", "property": "point defect", "of": {"defect": "Cu vacancy"}, "method": {"name": "r²SCAN+rVV10 supercell at one k-point, searched from several starting structures in PBEsol, corrected for its size, and set against HSE06's band edges", "program": "VASP 6.6.1, with our DFT code for the band edges and the permittivity, and pydefect 0.10.1 for the correction"}, "notes": ["Charges from +1 to −1 were calculated, in a supercell of 48 atoms whose images lie 11.0 Å apart. There, at one mean-value k-point, away from Γ, VASP relaxed six defect structures with PBEsol, and then, with r²SCAN+rVV10, the best at each charge that the defect held. A relaxation stops, often at its first step in the second functional, once it is predicted to gain under 4 meV more in the first or 8 meV in the second, and that gain is counted. One that runs out of steps may have up to 50 meV left. The size correction (after Kumagai and Oba) uses a static permittivity of 13.5 to 18.2 by axis.", "The remaining notes are on the crystal's structure and ground state.", "r²SCAN+rVV10 puts Cu's and Ag's filled d levels too high, so such a compound's gap is typically 0.6 to 1.1 eV too narrow, and can close.", "With spin–orbit coupling a gap in r²SCAN+rVV10 is usually too narrow, so it needn't be nearer the real one than the gap without."], "caution": "The crystal's structure or ground state is in some doubt; see the notes after the results.", "values": {"host_band_gap_eV": 1.13, "stable_charges": [0, -1], "transition_levels": [{"charges": "0/-1", "above_valence_band_eV": 0.02, "below_conduction_band_eV": 1.1, "kind": "shallow acceptor"}], "formation_energy_with_fermi_level_at_valence_band_top_eV": {"0": 0.18, "-1": 0.2}, "formation_energy_with_fermi_level_in_mid_gap_eV": -0.36, "growth_for_these_energies": {"favours_the_defect": "most", "chemical_potentials_from_elements_at_0_K_eV": {"Cu": 0.0}, "in_equilibrium_with": ["the phases into which the crystal would decompose, in its place", "elemental Cu"]}}, "structure": {"cell": {"a": 4.323, "c": 6.856}, "sites": [["Y", "1a", 0, 0, 0], ["Cu", "1b", "1/3", "2/3", 0.3732], ["Te", "1b", "1/3", "2/3", 0.7523], ["Te", "1c", "2/3", "1/3", 0.2771]], "relaxed_in": "r²SCAN+rVV10", "starting_structure": "a calculated one from the Open Quantum Materials Database"}, "ground_state": {"method": "r²SCAN+rVV10", "program": "our DFT code", "energy_above_hull_meV_per_atom": 29, "magnetic_order": "none"}, "notes_on_the_results": {"notes": ["Aligned by the mean electrostatic potential, HSE06's valence-band top lies 0.28 eV below r²SCAN+rVV10's, and its conduction-band bottom 0.09 eV above r²SCAN+rVV10's, whose gap is 0.76 eV with the supercell's settings. These values leave out spin–orbit coupling, which narrows the ground state's gap by 0.23 eV. Unless it is said below, a deep level stays put while those edges move, so its depth changes by that edge's shift.", "The level (0/−1) is shallow: no deeper state of its hole was found by a search that began in PBEsol, and a hydrogen-like model with a calculated band mass of 0.42 free-electron masses binds it by roughly 0.021 eV.", "At a charge of −1, its 4 nearest Te (at first 2.59 Å away) move about 0.05 Å inwards.", "These energies put the crystal 29 meV per atom above its competing phases of other formulas, which is within the functional's error, so it is taken as level with them, which narrows the chemical potentials' range or fixes them.", "With the Fermi level less than 0.93 eV below the conduction-band bottom its energy is below zero, so it would form until it had pushed the Fermi level back.", "The remaining notes are on the crystal's structure and ground state.", "Another structure of this formula, one from the Materials Project in space group P2/m, lies 7 meV per atom below the crystal."], "on_the_method": {"known_error": "This sort of defect wasn't checked systematically, but donors' levels deeper than 0.1 eV were 0.4 eV from measured ones on average, and anion vacancies' 0.6 eV; formation energies were 0.5 eV off for Schottky and Frenkel pairs, nearly all in halides, and a like calculation of neutral oxygen vacancies was 0.8 eV off."}}, "run_times": {"this_property": ["Our DFT code, r²SCAN single point, 2 runs (4 atoms): 6 s (108 k-points) and 9 s (450 k-points) on 4 vCPUs (AMD EPYC).", "Our DFT code, r²SCAN single point with band energies, 3 runs (4 atoms, 243 k-points): from 10 s (bands at 12 k-points) to 15 s (bands at 142 k-points) on 4 vCPUs (AMD EPYC), summing to 36 s.", "Our DFT code, HSE06 single point with band energies (4 atoms, 196 k-points, bands at 3 k-points): 43 s on 16 vCPUs (AMD EPYC).", "Our DFT code, HSE06 single point (4 atoms, 196 k-points): 27 s on 16 vCPUs (AMD EPYC).", "Our DFT code, r²SCAN single point with band energies (4 atoms, 240 k-points, bands at 4 k-points): 5 s on 4 vCPUs (AMD EPYC).", "Our DFT code, r²SCAN DFPT Γ-point phonons, permittivity and Born charges with their ground state (4 atoms, 196 k-points, 700-point k-mesh for the density and further k-points of its own for the field's response): 81 s on 4 vCPUs (AMD EPYC).", "pydefect, finite-size charge corrections, 5 runs: 2 to 3 s each on 4 vCPUs (Intel Xeon), summing to 11 s.", "Its runs, timed or not, include those on the perfect crystal, and any on an element, but not those behind its hull of competing phases."]}}